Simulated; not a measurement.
{"property": "core-level binding energies and their shifts (XPS)", "surface": "bare TiN(100)", "species": "HexSH (hexanethiol), adsorbed whole. Its S is bonded to 1 Ti of the surface.", "structure_from": "r²SCAN+rVV10 in our DFT code relaxed it, after a search with a learned potential. It's the lowest structure found in which the adsorbate stays whole, and its reactions, which may lead lower, weren't searched for. In that functional it lies at -1.30 eV from the clean slab and the free adsorbate.", "series": ["Core levels after adsorption of H2S and the thiols, RSH, on bare TiN(100), changing the group R", "Core levels after adsorption of HexSH on the metals, nitrides and oxides that meet in selective deposition, changing the surface"], "slab": "The slab was cut from the bulk crystal, with 4 atomic layers. The lowest 2 are held at the bulk's places. Here its cell has 52 Ti, 52 N, 6 C, S and 14 H in all, on 1.16 nm², which makes 0.86 of the added species per nm².", "definition": "A binding energy is the energy that takes one electron out of that atom's core shell, with the other electrons relaxed and the nuclei held, as in the main line of an X-ray photoelectron spectrum (XPS). It counts from the Fermi level. For a shift from a gas, the clean face's work function is added. A shift is this line less the other, so that a positive one is a higher binding energy. Its initial-state part is the change in the depth of the shell's Kohn–Sham level without a hole, and its final-state part is the rest, which is negative where the hole is better screened. Satellites, multiplets and vibrations are left out.", "method": "Plane-wave PAW DFT in VASP 6.6.1, in r²SCAN, RPBE and PBEsol, all on that one structure, with a cutoff of 450 eV, real-space projectors, Gaussian smearing of 0.15 eV, a Γ-centred 3×3 mesh, and the Coulomb kernel cut off across the vacuum. The PAW files are Ti_sv, N_GW, C, S_GW and H. Each energy is the difference of two self-consistent total energies, with and without the hole (ΔSCF). The hole is spherical and has no spin, and the rest of the core is frozen. The runs have no spin. The electron goes to the Fermi level. Our own classical correction, for a charge and its mirror image with the calculated dipole, takes out the repulsion of the hole's periodic images. Charges are Bader's, from critic2, and count the hole's own. They're only a rough guide to a shift, since a hole makes its atom's basin swell, and the border between two atoms of one element moves easily. So a species' gain of Bader electrons overstates what the hole draws from the slab, most of all where its atom is bonded to the surface. A bond here is a distance within about 0.4 Å of the sum of two covalent radii.", "scale": "The calculation gives only differences, so each functional is made to match one measured line of each element, which no shift depends on: S 2p3/2 at 170.2 eV in H2S gas (as given by Jolly, 1980); C 1s at 290.84 eV in CH4 gas (as given by Wang and Chong, 2025); Ti 2p3/2 at 453.8 eV from the Fermi level in titanium (as given by the X-Ray Data Booklet); N 1s at 405.52 eV in NH3 gas (as given by Jana and Herbert, 2023).", "known_errors": "Our lab check was on faces of metals, clean and with atoms or small molecules. r²SCAN missed 19 measured shifts of the substrate's own top atoms by 0.07 eV on average, or 20% of their mean size (RPBE by 0.06 eV and PBEsol by 0.06 eV), and by 0.1 at most, and had the right sign in 15 of the 15 of 0.2 eV or more. It missed 34 binding energies by 0.20 eV on average, or 0.05% (RPBE by 0.26 eV and PBEsol by 0.27 eV), and by 0.7 at most. In a change of those from one species or surface to another it missed by 0.29 eV, or 23% of the changes' mean size. That met our own marks. It had no case like this one, with such a species on this sort of substrate, so these values' errors may be larger. The scale of Ti is set in a metallic crystal, and carries over to other materials less well. On such scales r²SCAN's binding energies of gases were off from measurements by -0.1 to +0.1 eV for Sn, -1.2 to -0.3 eV for Ti, -1.1 to -0.3 eV for Cr, +0.3 to +0.4 eV for Fe and +0.2 to +0.9 eV for Co (at most 0.3%), and no other element was tested. A distance between such a line and another element's has that error too, and shifts between like compounds should be surer. On the molecules by which we chose the PAW files, r²SCAN's shifts differed on average from those of all-electron PySCF, whose whole core relaxes, by 0.29 eV for S (6%; 6 molecules; 0.05 eV in the final-state part alone), 0.05 eV for C (1%; 10 molecules; 0.03 eV in the final-state part alone), 0.09 eV for Ti (3%; 3 molecules; 0.10 eV in the final-state part alone) and 0.04 eV for N (1%; 8 molecules; 0.02 eV in the final-state part alone). In tests on Al, Cu or Ru, a line moved by 0.02 eV on average and 0.07 at most with the holes twice as far apart, at the same coverage (6 holes, in PBEsol); by 0.01 eV on average and 0.02 at most with a finer k-mesh (6 holes, in PBEsol); by 0.04 eV on average and 0.14 at most with a cutoff of 600 eV and exact projectors (6 holes, in r²SCAN). At the top of a tall species the holes' distance moved one by 0.11 eV. No thicker slab of a metal was tested. No shift of a surface species from a free molecule was checked against measurements, and such a one also has the error of the face's vacuum level. The lines are for this coverage, and include the field of the species in the other cells. In three PBEsol tests outside metals, a quarter of the coverage moved a line by 0.14 to 0.37 eV, or 14 to 27% of the species' change to the vacuum level. A line also depends on its structure: bonds 0.02 Å shorter moved one molecule's Hf 4f by 0.22 eV.", "substrate": {"about": "Its own lines are of a hole in a supercell of 128 atoms of the bulk crystal, at the slab's calculated lattice. The scales' crystals have lattices of their own, so even a pure metal's line can differ a little from the one that sets its scale.", "binding_energy_eV": {"Ti 2p3/2": {"r²SCAN": 454.73, "RPBE": 454.75, "PBEsol": 454.76}, "N 1s": {"r²SCAN": 397.22, "RPBE": 397.22, "PBEsol": 397.43}}, "clean_face's_work_function_eV": {"r²SCAN": 2.71, "RPBE": 2.63, "PBEsol": 2.91}, "work_function_with_the_species_in_r²SCAN_eV": 2.2}, "lines": [{"line": "S 2p3/2", "atom": "S1", "which_is": "S in HexSH, bonded to H and C, and to Ti of the surface", "atoms_like_it_with_itself": 1, "bond_lengths_ang": {"H": [1.35], "C": [1.83], "surface Ti": [2.69]}, "height_over_the_clean_face's_outermost_heavy_atom_ang": 2.6, "binding_energy_eV": {"r²SCAN": 164.38, "RPBE": 164.27, "PBEsol": 164.31}, "in_r²SCAN": {"bader_charge_without_and_with_the_hole_e": [-0.06, -0.19], "species'_gain_of_bader_electrons_with_the_hole": 0.88, "correction_for_the_hole's_images_already_included_eV": 0.0}}, {"line": "C 1s", "atom": "C2", "which_is": "C in HexSH, bonded to 2 H, C and S", "atoms_like_it_with_itself": 1, "bond_lengths_ang": {"H": [1.09, 1.09], "C": [1.52], "S": [1.83]}, "height_over_the_clean_face's_outermost_heavy_atom_ang": 3.2, "doubt": "With a hole in every cell the work function is under 2 eV, so the species probably draws too many electrons. In one such test, putting the holes twice as far apart cut those by 30%, and the line by 0.11 eV.", "binding_energy_eV": {"r²SCAN": 286.53, "RPBE": 286.4, "PBEsol": 286.41}, "in_r²SCAN": {"bader_charge_without_and_with_the_hole_e": [-0.04, -1.08], "species'_gain_of_bader_electrons_with_the_hole": 0.81, "correction_for_the_hole's_images_already_included_eV": -0.01}}, {"line": "C 1s", "atom": "C3", "which_is": "C in HexSH, bonded to 2 H and 2 C", "atoms_like_it_with_itself": 4, "bond_lengths_ang": {"H": [1.1, 1.1], "C": [1.52, 1.52]}, "height_over_the_clean_face's_outermost_heavy_atom_ang": 3.4, "doubt": "With a hole in every cell the work function is under 2 eV, so the species probably draws too many electrons. In one such test, putting the holes twice as far apart cut those by 30%, and the line by 0.11 eV.", "binding_energy_eV": {"r²SCAN": 286.37, "RPBE": 286.26, "PBEsol": 286.17}, "in_r²SCAN": {"bader_charge_without_and_with_the_hole_e": [0.1, -1.08], "species'_gain_of_bader_electrons_with_the_hole": 0.55, "range_of_the_like_atoms'_initial-state_shifts_from_this_one_eV": [-0.06, 0.46], "correction_for_the_hole's_images_already_included_eV": -0.03}}, {"line": "C 1s", "atom": "C4", "which_is": "C in HexSH, bonded to 3 H and C", "atoms_like_it_with_itself": 1, "bond_lengths_ang": {"H": [1.09, 1.09, 1.09], "C": [1.52]}, "height_over_the_clean_face's_outermost_heavy_atom_ang": 3.5, "doubt": "With a hole in every cell the work function is under 2 eV, so the species probably draws too many electrons. In one such test, putting the holes twice as far apart cut those by 30%, and the line by 0.11 eV.", "binding_energy_eV": {"r²SCAN": 286.21, "RPBE": 286.09, "PBEsol": 286.0}, "in_r²SCAN": {"bader_charge_without_and_with_the_hole_e": [-0.03, -1.17], "species'_gain_of_bader_electrons_with_the_hole": 0.56, "correction_for_the_hole's_images_already_included_eV": -0.02}}, {"line": "Ti 2p3/2", "atom": "Ti5", "which_is": "surface Ti bonded to 5 N, and to S of the species", "atoms_like_it_with_itself": 1, "bond_lengths_ang": {"N": [2.07, 2.12, 2.12, 2.13, 2.13], "species S": [2.69]}, "height_over_the_clean_face's_outermost_heavy_atom_ang": -0.1, "binding_energy_eV": {"r²SCAN": 454.81, "RPBE": 454.81, "PBEsol": 454.81}, "shifts": [{"from": "the substrate's own line", "eV": {"r²SCAN": 0.08, "RPBE": 0.05, "PBEsol": 0.06}, "initial-state_part_in_r²SCAN_eV": 0.15, "final-state_part_in_r²SCAN_eV": -0.07}], "in_r²SCAN": {"bader_charge_without_and_with_the_hole_e": [1.82, 1.44], "correction_for_the_hole's_images_already_included_eV": 0.0}}], "agreement_of_the_functionals": {"shifts_whose_sign_they_agree_on": 0, "shifts_whose_sign_they_disagree_on": 0, "other_shifts_within_0.1_eV_of_zero_in_one_or_more": 1, "their_mean_span": "0.03 eV, where the shifts are nearly zero"}, "clean_face's_top_atoms'_binding_energies_in_r²SCAN_eV": ["Ti bonded to 5 N, 0.2 Å deep: 454.80", "Ti bonded to 6 N, 2.2 Å deep: 454.55"], "structure": {"about": "In Å, with z along the outward normal. The atoms with lines are numbered, and the rest of the species and the slab's nearest atoms follow.", "cell_ang": [[10.77, 0.0, 0.0], [0.0, 10.77, 0.0], [0.0, 0.0, 21.0]], "atoms": ["S1 0.00 0.00 0.00", "C2 -0.52 1.65 0.59", "C3 1.08 6.46 0.76", "C4 2.27 7.40 0.88", "Ti5 -0.04 0.06 -2.69", "C 1.47 4.99 0.84", "C 0.28 4.04 0.76", "C 0.69 2.58 0.65", "H 1.97 8.44 0.77", "H 3.01 7.18 0.11", "H 2.75 7.29 1.86", "H 0.55 6.64 -0.19", "H 0.34 6.68 1.54", "H 2.16 4.76 0.01", "H 2.03 4.81 1.76", "H -0.33 4.31 -0.11", "H -0.36 4.18 1.64", "H 1.34 2.29 1.48", "H 1.30 2.45 -0.26", "H -0.97 1.54 1.57", "H -1.25 2.04 -0.12", "H -1.19 -0.61 0.18", "N -0.05 0.06 -4.76", "N 2.04 0.48 -2.62", "N -0.47 2.14 -2.63", "N -2.13 -0.36 -2.62", "N 0.37 -2.02 -2.61", "Ti 1.61 2.55 -2.77", "Ti 0.78 -4.08 -2.77", "Ti -0.88 4.21 -2.77", "N 2.85 7.10 -2.62", "N 1.19 4.62 -2.62", "Ti 2.01 0.47 -4.76", "Ti -2.10 -0.35 -4.77", "Ti 0.36 -2.00 -4.76", "Ti -0.46 2.12 -4.77", "Ti -2.54 1.72 -2.77", "Ti 2.44 -1.60 -2.76", "Ti -1.71 -2.43 -2.77", "Ti 3.27 5.03 -2.77", "N -1.29 -4.50 -2.61", "N 3.68 2.96 -2.61", "Ti 4.93 -3.25 -2.77", "N -2.95 3.79 -2.61"]}, "run_times": ["the ground state of a slab in VASP, in PBEsol and then RPBE and then r²SCAN (125 atoms): 1,818 s on 16 vCPUs (AMD EPYC).", "a core hole of a slab in VASP, in PBEsol and then RPBE and then r²SCAN, 5 runs (125 atoms): 3,076 to 3,806 s each on 16 vCPUs (Intel Xeon)."]}